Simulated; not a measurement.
{"formula": "LaBiOTe2", "space_group": "P4/nmm", "property": "band gap", "method": {"name": "HSE06, without phonons or spin–orbit coupling, but for the values that name the coupling", "program": "dft", "known_error": "In our tests on 56 compounds of Tl, Pb or Bi, HSE06 without spin–orbit coupling missed the measured gap by 0.5 eV on average, and was usually too wide."}, "notes": ["HSE06's band edges were sought on its k-mesh, at points where the ground state's bands lie at or near their edges, and where its own levels pointed to a narrower gap. So a place that symmetry doesn't fix is usually taken from those bands, and is only rough.", "The change that spin–orbit coupling makes to the gap is from HSE06 made self-consistent with it.", "The gap with the coupling is the one to compare with measurement.", "In our tests on 16 gaps under 4 eV, HSE06 with the coupling was 0.2 eV narrower than measured on average, and it can be 1 eV narrower in an ionic crystal.", "Coordinates of k are in the reciprocal axes of the conventional cell.", "The remaining notes are on the crystal's structure and ground state.", "The ground state's two gaps alone don't show whether spin–orbit coupling has inverted the bands."], "caution": "Some of these results are doubtful; see the notes after them.", "structure": {"origin_choice": 2, "cell": {"a": 4.283, "c": 15.827}, "sites": [["La", "2c", 0.25, 0.25, 0.0721], ["Bi", "2c", 0.25, 0.25, 0.6375], ["O", "2a", 0.75, 0.25, 0], ["Te", "2c", 0.25, 0.25, 0.4049], ["Te", "2c", 0.25, 0.25, 0.8173]], "relaxed_in": "r²SCAN+rVV10", "starting_structure": "a calculated one from the Alexandria database"}, "values": {"band_gap_eV": 0.92, "gap_type": "indirect, but nearly direct", "valence_top_at": "near k = (0.46, 0, 0.49)", "conduction_bottom_at": "near k = (0.48, 0, 0.49)", "least_direct_gap_eV": 0.93, "least_direct_gap_at": "near k = (0.46, 0, 0.49)", "band_gap_with_spin_orbit_eV": 0.35, "gap_type_with_spin_orbit": "direct, or nearly so", "least_direct_gap_with_spin_orbit_eV": 0.35}, "ground_state": {"method": "r²SCAN+rVV10", "program": "dft", "energy_above_hull_meV_per_atom": 66, "band_gap_eV": 0.68, "band_gap_with_spin_orbit_eV": 0.16, "magnetic_order": "none"}, "notes_on_the_results": {"notes": ["At their nearest, the two edges' k-points lie 0.02 Å⁻¹ apart.", "In so narrow a gap the coupling may have inverted the bands, which this calculation doesn't check."]}, "run_times": {"this_property": ["HSE06 single point with band energies, 3 runs (10 atoms): from 24 s (18 k-points, bands at 8 k-points) to 34 s (36 k-points, bands at 7 k-points) on 16 vCPUs (AMD EPYC), summing to 85 s.", "HSE06+SOC single point with band energies, 4 runs (10 atoms, 36 k-points): from 2.0 min (bands at 3 k-points) to 2.8 min (bands at 7 k-points) on 32 vCPUs (AMD EPYC), summing to 9.7 min.", "Together these used 5.5 vCPU-hours."]}}